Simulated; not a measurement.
{"formula": "Si2CN4", "space_group": "Aea2", "property": "a dopant's or impurity's charge states, levels and formation energy", "of": {"defect": "Sb on Si's site"}, "series": ["Guests on Si's site in Si2CN4 (Aea2)", "Sb on Si's site in different crystals"], "results": {"r²SCAN": {"method": {"name": "r²SCAN supercell at one k-point, searched from several starting structures in PBEsol, corrected for its size, and set against HSE06's band edges, with the energies of the states that are stable or nearly so from a larger supercell of 168 atoms", "program": "VASP 6.6.1 for the supercells and the alignment of the band edges, and our DFT code for the host's permittivities, gap in HSE06 and competing phases, with our own scripts for the search, the relaxations and the size correction", "known_error": "As it's run here, 16 levels of single donors were 0.12 eV from measured ones on average, or 39% of their mean depth. It gave no value for 4 more, which may be the harder ones. The tests of the method as it's run here weren't blind: the calculation, and our rules for which values count, were refined after results on those cases had been seen, though nothing was fitted to them. With earlier builds and no larger supercell, a blind test missed our pass mark on 20 donors, whose depths were 0.15 eV from measured ones on average (75% of the mean depth). Localised holes have come out as much as 0.8 eV too deep, which for Zn in Ga₂O₃ was 108% of the measured depth. Formation energies were checked only for 8 interstitial 3d metals in Si, and were 0.43 eV (16%) from measured ones on average, and mostly too low.", "formation_energies": "They are VASP's, all raised by 0.04 eV, which is our DFT code's difference from it on single points at a charge of −1, each with its own elements. That is because VASP's PAW files here are lighter."}, "values": {"host_band_gap_in_HSE06_eV": 5.77, "stable_charges": [1, 0, -1], "further_charges_may_be_stable": true, "transition_levels": [{"charges": "+1/0", "above_valence_band_eV": null, "below_conduction_band_eV": null}, {"charges": "0/-1", "rests_on": "the carrier's orbital in the distorted cell without it, which avoids self-interaction", "above_valence_band_eV": 2.39, "below_conduction_band_eV": 3.38, "kind": "hole localised at the defect"}], "formation_energy_with_fermi_level_at_valence_band_top_eV": {"+1": 0.69, "0": 2.36, "-1": 4.75}, "formation_energy_with_fermi_level_in_mid_gap_eV": 1.86, "growth_for_these_energies": {"chemical_potentials_from_elements_at_0_K_eV": {"Sb": 0.0, "Si": -2.98}, "in_equilibrium_with": ["the phases into which the crystal would decompose, in its place", "elemental Sb", "solid Si₃N₄ from the Materials Project"]}, "unpaired_electrons": {"+1": 0, "0": 1, "-1": 0}}, "bader_charges": {"method": "Bader's partition of r²SCAN's density in our DFT code, on VASP's structures and spins, in units of e. They are usually much smaller than formal charges.", "by_the_cell's_charge": {"+1": {"guest": 2.61, "atom_that_it_replaces": 3.25, "nearest_neighbours": [{"element": "N", "count": 4, "mean_charge": -1.91, "in_the_perfect_crystal": -2.26}]}, "−1": {"guest": 1.78, "atom_that_it_replaces": 3.25, "nearest_neighbours": [{"element": "N", "count": 4, "mean_charge": -2.01, "in_the_perfect_crystal": -2.26}]}, "−3": {"guest": 1.67, "atom_that_it_replaces": 3.25, "nearest_neighbours": [{"element": "N", "count": 4, "mean_charge": -2.03, "in_the_perfect_crystal": -2.26}]}}}, "second_code": {"method": "Our DFT code repeated the stable states in r²SCAN as single points on VASP's structures and spins, with its own PAW files and its own energies of the elements. It then searched each for a lower electronic state, with the spin free and the atoms held. The structures, the band edges, any change in a larger supercell and any hydrogen-like estimate are taken from the first calculation, so those aren't checked. For a localised carrier only the closed shell at its structure was repeated, since its energy is taken from that.", "levels_above_valence_band": {"(0/−1)": {"VASP_eV": 2.39, "dft_eV": 2.38, "difference_as_percent_of_the_gap": -0.3}}, "formation_energy_from_the_elements_in_mid_gap": {"VASP_eV": 4.8, "dft_eV": 4.84, "difference_as_percent": 0.8}, "search_by_charge": {"+1": "It found no state more than 0.05 eV lower.", "−1": "It found no state more than 0.05 eV lower.", "−3": "It found no state more than 0.05 eV lower."}}}, "HSE06": {"method": {"name": "HSE06 supercell at one k-point, with the atoms relaxed from where r²SCAN left them after a search in PBEsol, and corrected for its size, with r²SCAN's changes of energy in a larger supercell of 168 atoms", "program": "Our DFT code, after the semilocal runs in VASP 6.6.1, with our own scripts for the search, the relaxations and the size correction", "known_error": "As it's run here, 19 levels of single donors were 0.10 eV from measured ones on average, or 32% of their mean depth. It gave no value for 1 more, which may be the harder ones. The tests of the method as it's run here weren't blind: the calculation, and our rules for which values count, were refined after results on those cases had been seen, though nothing was fitted to them. With an earlier build of VASP, no larger supercell and the atoms held, a blind test missed our pass mark on 20 donors, whose depths were 0.13 eV from measured ones on average (59% of the mean depth). It usually binds a localised hole less deeply than the study in r²SCAN does."}, "values": {"host_band_gap_eV": 5.78, "stable_charges": null, "transition_levels": [{"charges": "+1/0", "above_valence_band_eV": 2.11, "below_conduction_band_eV": 3.67}, {"charges": "0/-1", "above_valence_band_eV": 2.13, "below_conduction_band_eV": 3.66}, {"charges": "-1/-3", "above_valence_band_eV": null, "below_conduction_band_eV": null}], "capture_of_a_carrier": {"charge_before": 0, "captures": "electron", "zero_phonon_line_eV": 3.66, "relaxation_energy_eV": 1.17, "mean_phonon_energy_meV": 93, "huang_rhys_factor": 12.6, "classical_barrier_to_nonradiative_capture_eV": 1.32, "emission_peak_if_radiative_eV": 2.48, "emission_width_at_300_K_eV": 0.8}}}, "DD-RSH-CAM": {"method": {"name": "DD-RSH-CAM supercell at one k-point, with the atoms relaxed from where r²SCAN left them after a search in PBEsol, and corrected for its size, with r²SCAN's changes of energy in a larger supercell of 168 atoms", "program": "Our DFT code, after the semilocal runs in VASP 6.6.1, with our own scripts for the search, the relaxations and the size correction", "known_error": "As it's run here, 20 levels of single donors were 0.15 eV from measured ones on average, or 50% of their mean depth, and mostly too deep. The tests of the method as it's run here weren't blind: the calculation, and our rules for which values count, were refined after results on those cases had been seen, though nothing was fitted to them. With an earlier build of VASP, no larger supercell and the atoms held, a blind test missed our pass mark on 17 donors, whose depths were 0.19 eV from measured ones on average (79% of the mean depth). Localised holes have come out over 1 eV too deep, which for Li in MgO is over 150% of the measured depth."}, "values": {"host_band_gap_eV": 7.46, "stable_charges": null, "transition_levels": [{"charges": "+1/-1", "above_valence_band_eV": 3.21, "below_conduction_band_eV": 4.25}, {"charges": "-1/-2", "above_valence_band_eV": 6.34, "below_conduction_band_eV": 1.12}, {"charges": "-2/-3", "above_valence_band_eV": null, "below_conduction_band_eV": null}]}}}, "formation_energy_from_the_elements_in_mid_gap": {"about": "The guest comes from its element at 0 K, and any atom that it replaces returns to its own, so no compound limits their chemical potentials. The Fermi level is in the middle of HSE06's gap, and each method has its own lowest charge there. The elements have r²SCAN's structures and magnetic orders in each method, but for weak moments and moves worth under 0.05 eV, and any change that r²SCAN found in a larger supercell is added in each. Unless it's noted otherwise, the r²SCAN and rev-vdW-DF2 values are VASP's, shifted by our DFT code's difference from it on single points in r²SCAN. The HSE06 value comes from the same code and supercells as its levels, with no dispersion forces. The rev-vdW-DF2 value comes from single points in VASP on r²SCAN's structures and spins, at each charge within 0.5 eV of the lowest in r²SCAN. HSE06's and rev-vdW-DF2's formation energies haven't been checked against measurements.", "r²SCAN": {"program": "VASP, shifted towards our DFT code", "charge": -1, "energy_eV": 4.84}, "HSE06": {"no_value": "It isn't settled in this method."}, "rev-vdW-DF2": {"program": "VASP, shifted towards our DFT code", "charge": -1, "energy_eV": 4.35}, "agreement": {"on_the_sign": "they agree", "spread_eV": 0.49, "spread_as_percent_of_the_mean_size": 11}}, "explaining_quantities": {"about": "These are for the first supercell, and the charges that came out stable, except those whose energy is only an estimate. Each functional relaxes from the last one's structure, and stops once it's predicted to gain under 8 meV more (16 in r²SCAN, after its first step), so distances may be a few hundredths of an Å off its own minimum, or still the last one's. One k-point can split bonds that should be equal, by as much as 6% for a soft centre in a narrow gap, and so a splitting of that size doesn't show a real distortion. A guest's move off its site may be false too. Orbitals are Kohn–Sham ones at the supercell's one k-point, which misses the band edges, and count from that functional's own valence-band top with no correction for the cell's charge, so they aren't transition levels. The nearest atoms needn't all be bonded.", "host_band_edges_on_r²SCAN's_structure_with_the_mean_potentials_aligned": {"r²SCAN": {"valence_band_top_eV": 0.0, "conduction_band_bottom_eV": 4.94}, "HSE06": {"valence_band_top_eV": -0.61, "conduction_band_bottom_eV": 5.17}}, "host_static_permittivity_in_r²SCAN_principal_values": [5.0, 5.1, 8.9], "r²SCAN": {"moments_and_shares": "within VASP's atomic spheres", "nearest_atoms_of_the_replaced_atom_Å": {"N": [1.69, 1.72, 1.73, 1.73]}, "by_charge": {"+1": {"nearest_atoms_Å": {"N": [1.95, 1.95, 1.95, 1.95]}, "guest_off_its_site_Å": 0.2, "largest_move_of_a_host_atom_Å": 0.7, "the_cell's_moment_μB": 0, "highest_filled_orbital": {"eV": -0.09, "percent_on_the_guest": 0}, "lowest_empty_orbital": {"eV": 2.97, "percent_on_the_guest": 33}}, "0": {"nearest_atoms_Å": {"N": [2.02, 2.04, 2.07, 2.18]}, "guest_off_its_site_Å": 0.52, "largest_move_of_a_host_atom_Å": 1.28, "percent_of_the_trapped_carrier_on_the_guest": 34}, "-1": {"nearest_atoms_Å": {"N": [2.09, 2.12, 2.15, 2.46]}, "guest_off_its_site_Å": 0.69, "largest_move_of_a_host_atom_Å": 1.67, "the_cell's_moment_μB": 0, "highest_filled_orbital": {"eV": 0.9, "percent_on_the_guest": 19}, "lowest_empty_orbital": {"eV": 4.66, "percent_on_the_guest": 45}}, "-3": {"is_settled": false, "nearest_atoms_Å": {"N": [2.04, 2.14, 2.48]}, "guest_off_its_site_Å": 0.93, "largest_move_of_a_host_atom_Å": 1.7, "the_cell's_moment_μB": 0, "highest_filled_orbital": {"eV": 2.02, "percent_on_the_guest": 9}, "lowest_empty_orbital": {"eV": 4.62, "percent_on_the_guest": 32}}}}, "HSE06": {"moments_and_shares": "Hirshfeld's and Voronoi's, in our DFT code", "nearest_atoms_of_the_replaced_atom_Å": {"N": [1.69, 1.72, 1.73, 1.73]}, "by_charge": {"+1": {"is_settled": false, "nearest_atoms_Å": {"N": [1.93, 1.93, 1.94, 1.94]}, "guest_off_its_site_Å": 0.18, "largest_move_of_a_host_atom_Å": 0.65, "the_cell's_moment_μB": 0, "highest_filled_orbital": {"eV": -0.1, "percent_on_the_guest": 0}, "lowest_empty_orbital": {"eV": 4.16, "percent_on_the_guest": 29}}, "0": {"is_settled": false, "nearest_atoms_Å": {"N": [2.01, 2.02, 2.06, 2.15]}, "guest_off_its_site_Å": 0.49, "largest_move_of_a_host_atom_Å": 1.23, "the_cell's_moment_μB": 1, "moment_on_the_guest_μB": 0.36, "highest_filled_orbital": {"eV": 1.04, "percent_on_the_guest": 31}, "lowest_empty_orbital": {"eV": 2.75, "percent_on_the_guest": 32}}, "-1": {"is_settled": false, "nearest_atoms_Å": {"N": [2.07, 2.1, 2.12, 2.46]}, "guest_off_its_site_Å": 0.67, "largest_move_of_a_host_atom_Å": 1.66, "the_cell's_moment_μB": 0, "highest_filled_orbital": {"eV": 1.08, "percent_on_the_guest": 22}, "lowest_empty_orbital": {"eV": 5.58, "percent_on_the_guest": 33}}, "-3": {"is_settled": false, "nearest_atoms_Å": {"N": [2.01, 2.13, 2.14, 2.49]}, "guest_off_its_site_Å": 0.92, "largest_move_of_a_host_atom_Å": 1.66, "the_cell's_moment_μB": 0, "highest_filled_orbital": {"eV": 1.97, "percent_on_the_guest": 12}, "lowest_empty_orbital": {"eV": 5.5, "percent_on_the_guest": 27}}}}, "DD-RSH-CAM": {"moments_and_shares": "Hirshfeld's and Voronoi's, in our DFT code", "nearest_atoms_of_the_replaced_atom_Å": {"N": [1.69, 1.72, 1.73, 1.73]}, "by_charge": {"+1": {"is_settled": false, "nearest_atoms_Å": {"N": [1.9, 1.92, 1.92, 1.93]}, "guest_off_its_site_Å": 0.14, "largest_move_of_a_host_atom_Å": 0.58, "the_cell's_moment_μB": 0, "highest_filled_orbital": {"eV": -0.13, "percent_on_the_guest": 0}, "lowest_empty_orbital": {"eV": 6.03, "percent_on_the_guest": 30}}, "-1": {"is_settled": false, "nearest_atoms_Å": {"N": [2.07, 2.09, 2.1, 2.52]}, "guest_off_its_site_Å": 0.6, "largest_move_of_a_host_atom_Å": 1.69, "the_cell's_moment_μB": 0, "highest_filled_orbital": {"eV": 1.36, "percent_on_the_guest": 25}, "lowest_empty_orbital": {"eV": 7.15, "percent_on_the_guest": 34}}, "-2": {"is_settled": false, "nearest_atoms_Å": {"N": [2.11, 2.13, 2.57, 2.71]}, "guest_off_its_site_Å": 0.93, "largest_move_of_a_host_atom_Å": 1.98, "the_cell's_moment_μB": 1, "moment_on_the_guest_μB": 0.64, "highest_filled_orbital": {"eV": 3.74, "percent_on_the_guest": 56}, "lowest_empty_orbital": {"eV": 6.93, "percent_on_the_guest": 49}}, "-3": {"is_settled": false, "nearest_atoms_Å": {"N": [1.99, 2.12, 2.12, 2.51]}, "guest_off_its_site_Å": 0.86, "largest_move_of_a_host_atom_Å": 1.64, "the_cell's_moment_μB": 0, "highest_filled_orbital": {"eV": 2.12, "percent_on_the_guest": 17}, "lowest_empty_orbital": {"eV": 7.16, "percent_on_the_guest": 29}}}}}, "structure": {"host": {"relaxed_in": "r²SCAN", "relaxed_by": "our DFT code", "cell": {"a": 5.467, "b": 13.926, "c": 4.85}, "sites": [["Si", "8b", 0.097, 0.2023, 0], ["C", "4a", 0, 0, 0.0491], ["N", "8b", 0.0282, 0.0856, 0.0553], ["N", "8b", 0.1257, 0.228, 0.6543]], "starting_structure": "a calculated one from the Materials Project"}, "defect_in_r²SCAN": {"supercell_vectors_Å": [[10.935, 0.0, 0.0], [5.467, -6.963, -7.274], [5.467, 6.963, -7.274]], "the_16_nearest_atoms_from_the_guest_by_charge_Å": {"+1": [["N", 0.23, 0.42, -1.88], ["N", -0.75, -1.65, 0.71], ["N", -1.19, 1.34, 0.77], ["N", 1.76, 0.37, 0.76], ["C", -0.55, -2.82, 0.36], ["Si", 1.83, 0.15, 2.48], ["Si", -0.99, 1.56, 2.48], ["Si", -0.98, 1.51, -2.51], ["Si", 1.82, 0.1, -2.52], ["Si", -2.71, 1.58, -0.05], ["N", 0.26, 0.53, 3.12], ["N", -2.46, 1.13, -1.7], ["Si", 2.87, 1.46, -0.05], ["N", 2.09, -1.51, -2.1], ["N", 2.99, 1.08, -1.72], ["N", -0.52, 3.06, -2.1]], "0": [["N", -1.13, 1.46, 0.82], ["N", 1.74, 0.67, 0.81], ["N", 0.34, 1.0, -1.78], ["N", -0.28, -1.55, 1.51], ["C", -0.36, -2.63, 0.94], ["N", 2.01, -1.13, -2.07], ["Si", 1.82, 0.52, -2.46], ["Si", 1.86, 0.45, 2.51], ["Si", -2.61, 1.82, 0.03], ["Si", -0.92, 1.79, 2.48], ["Si", -0.95, 1.89, -2.43], ["N", -2.42, 1.45, -1.64], ["Si", 2.85, 1.75, 0.02], ["N", 0.32, 0.85, 3.22], ["N", -0.42, -3.66, 0.31], ["N", 3.05, 1.41, -1.66]], "-1": [["N", -1.08, 1.57, 0.86], ["N", 1.77, 0.8, 0.85], ["N", 0.4, 1.22, -1.72], ["N", -0.28, -1.51, 1.92], ["C", -0.35, -2.51, 1.26], ["N", 2.05, -0.95, -2.06], ["Si", 1.84, 0.72, -2.41], ["Si", -2.54, 1.97, 0.09], ["Si", 1.9, 0.61, 2.55], ["Si", -0.87, 1.93, 2.5], ["Si", -0.88, 2.08, -2.38], ["N", -2.37, 1.62, -1.59], ["Si", 2.86, 1.89, 0.08], ["N", 0.38, 1.04, 3.28], ["N", -0.4, -3.42, 0.41], ["C", 2.33, -2.13, -2.15]], "-3, not settled": [["N", -1.84, -0.88, 0.06], ["N", 0.32, 1.05, -1.83], ["N", -1.01, 1.78, 0.69], ["N", 1.82, 1.5, 0.77], ["C", -1.79, -2.0, 0.73], ["Si", 1.95, 1.06, 2.35], ["Si", 1.89, 0.89, -2.47], ["N", -0.98, -3.04, 0.51], ["Si", -2.49, 2.12, -0.04], ["Si", -0.84, 2.2, 2.32], ["N", 2.4, -0.73, -2.19], ["Si", -0.82, 2.16, -2.44], ["N", -2.36, 1.79, -1.74], ["N", 0.42, 1.35, 3.13], ["N", 2.28, -0.62, 2.62], ["Si", 2.98, 2.33, -0.04]]}}}, "notes": {"on all the methods": ["Charges from +1 to −3 were calculated, in a supercell of 84 atoms whose images lie 10.9 Å apart. There, at one mean-value k-point, away from Γ, VASP relaxed 88 defect structures with PBEsol, and then, with r²SCAN, the best at each charge that the defect held. A relaxation stops, often at its first step in the second functional, once it is predicted to gain under 4 meV more in the first or 8 meV in the second (16 after its first step), and that gain is counted. One that runs out of steps may have up to 50 meV left. The size correction (after Kumagai and Oba) uses a static permittivity of 5.0 to 8.9 by axis. Of the structures in PBEsol, 52 began from random distortions, at charges of +1, 0, −1, −2 and −3, and one of these came to no usable end. Where PBEsol left other forms near the best there, the lowest few were relaxed in r²SCAN too. Last, five in PBEsol began from the best structure of a nearby charge. That stage, with its finds carried to nearby charges, lowered the first supercell's own state by 0.56 eV at −3. Since the first supercell's size can decide between close structures, three more of them, at charges of −1 and −2, were relaxed in r²SCAN in a larger one too. No clearly lower state came of that.", "Only the nearest neighbours are listed, so longer bonds may be left out.", "Every value leaves out spin–orbit coupling, which in r²SCAN hardly changes the host's gap.", "The host was relaxed with its symmetry kept. On a coarser k-mesh that both codes took, VASP's gap with the supercell's PAW files differs from our DFT code's in HSE06 by +0.001 eV (+0.0%), and in DD-RSH-CAM by +0.026 eV (+0.4%).", "DD-RSH-CAM's share of exact exchange comes from the electronic permittivity in r²SCAN, and wasn't made self-consistent. Fitted to the screening in the random-phase approximation on r²SCAN's bands, its inverse range is 1.31 Å⁻¹.", "The search can still miss a lower structure. In 91 settled defects of a random sample, twelve further random starting structures at each charge that they held lowered the least energy at some Fermi level by over 0.1 eV in 11, in r²SCAN's first supercell. The median of those falls was 0.4 eV (17% of the gap), and the largest 1.9 eV. Counting unstable charges too, 27 of 424 states fell by over 0.1 eV. This record's values include no such further random structures.", "To scale any error here, 0.1 eV is 1.7% of this crystal's gap in HSE06. The tests and other runs of ours that the methods' notes cite mostly used earlier builds of the programs."], "on r²SCAN": ["Aligned by the mean electrostatic potential, HSE06's valence-band top lies 0.61 eV below r²SCAN's, and its conduction-band bottom 0.23 eV above r²SCAN's, whose gap is 4.94 eV with the supercell's settings. Unless it is said below, a deep level stays put while those edges move, so its depth changes by that edge's shift.", "With r²SCAN, VASP also relaxed the states that are stable or nearly so in a larger supercell, of 168 atoms whose images lie 13.9 Å apart, and corrected them likewise. That changed their energies by +0.05 eV at +1, +0.05 eV at 0, +0.01 eV at 0 with the hole trapped, +0.05 eV at −1, +0.08 eV at −2 and +0.37 eV at −3. The results include those changes, while the structures and the relaxation that follows a capture are the first cell's. Any other charge takes the change of the nearest one that was repeated without a trapped carrier. Counting from the valence-band top, the first cell alone gave (+1/0) unsettled at 1.71 eV; (0/−1) at 2.34 eV; (−1/−3) at 5.15 eV. Not all of that is settled. A still larger cell might move (−1/−3) by up to as much again, either way.", "The level (+1/0) isn't settled, since if the localised hole comes out too deep, it comes out too near the valence band. The crossing (+1/−1) doesn't depend on that, and lies 2.03 eV above the valence-band top. At the level (0/−1) the hole is localised on and around one Sb (one with 4 N neighbours). Its energy is taken from the orbital that it empties, in the distorted cell with that orbital filled, since r²SCAN would spread it out, and moves with the valence-band top from r²SCAN to HSE06.", "At a charge of +1, it has 4 N at 1.95 Å, where Si had 4 N at 1.69 to 1.73 Å, and one N atom has moved 0.7 Å away from the defect's site. At a charge of −1, it has 4 N at 2.09 to 2.46 Å, where Si had 4 N at 1.69 to 1.73 Å, and lies 0.7 Å off the site, and one N atom has moved 1.7 Å away from the defect's site. At a charge of −3, it has 4 N at 2.04 to 2.48 Å, where Si had 4 N at 1.69 to 1.73 Å, and lies 0.9 Å off the site, and one N atom has moved 1.7 Å off its site. At a charge of 0 the defect has the localised hole. 34% of its orbital is on one Sb, with 46% in all on three N nearby. The Sb's 4 bonds to N, of 2.09 to 2.46 Å, shorten by between 0.07 and 0.28 Å. At one N, the angle between its two bonds opens from 95° to 108°.", "By these energies the crystal can't form from N₂ at 1000 K and 1 bar (−1.03 eV for N), so, of the growths that its competing phases allow, the one that needs the least of that gas is taken, whether or not it is the best. These energies put the crystal 82 meV per atom above its competing phases of other formulas, so it is taken as level with them, which narrows the chemical potentials' range or fixes them.", "The following capture's numbers are only for information, and aren't settled, since the carrier is loosely trapped, and in an earlier test in GaN such a one's emission came out 0.8 eV too low, or 23% of its gap. At a charge of 0 the defect can capture an electron from the conduction-band bottom, which frees 3.38 eV. The atoms then move, by 2.9 amu^½ Å in mass-weighted distance, and give 1.08 eV to phonons, so the emission peaks at 2.30 eV. Of that relaxation, 0.25 eV is the correction for the cell's size, mostly for the ions' polarisation beyond it. The motion and its forces are only those within the cell. By the forces that set off that motion, the phonons' mean energy is 91 meV, and so the Huang–Rhys factor is 12. That makes the band 0.74 eV wide at half its height in the cold, and 0.76 eV at 300 K. The two states' parabolas cross 1.2 eV up, which is the classical barrier to capture without light. Any error in HSE06's gap passes into these energies.", "The search stops at a charge of −3, though the defect may have room for more electrons. So a level may be missing, and the formation energy too high where the Fermi level is high.", "At a charge of −3, but for the move of the conduction-band bottom to HSE06's, electrons are bound hardly more deeply than in the perfect crystal, if at all, and may lie on the host. So that charge isn't counted. By this method a hole also traps itself in the perfect crystal, by 0.30 eV, so no more than the rest of its depth binds it to the defect. Whether a charge more negative than −1 is stable isn't known, since that turns on an energy that this method can't give.", "These numbers aren't settled, and are only for information. With the Fermi level at the valence-band top, the formation energy came out at 10.09 eV at a charge of −2 and 15.37 eV at −3. Counted from the valence-band top, the runs put the level (+1/0) at 1.67 eV and the level (−1/−3) at 5.31 eV.", "With the Fermi level less than 1.03 eV below the conduction-band bottom its energy is below zero, so it would form until it had pushed the Fermi level back. No growth is in equilibrium with so unstable a crystal. ", "The supercell's shape and volume were held, and the strain around this Sb reaches its images, so the formation energies may be too high or too low.", "In GaN, two holes that spread as far over their neighbours as this one still came out about 0.2 eV too deep, or 6% of its gap, in the larger supercell. HSE06 often makes so wide a gap too narrow, by a few tenths of an eV or, in the widest, by over 2 eV, so levels may lie further from one edge or both than is given, and one just inside the true gap may be missed. The edges' error also passes into the formation energies of charged states, and of those with a shallow or localised carrier.", "The chemical potentials rest on energies at 0 K in r²SCAN, by our DFT code, of the elements, the host and any competing phases, each relaxed within its symmetry and searched for lower magnetic states in small cells. Those phases were picked from lists of known and predicted crystals by earlier calculations and learned potentials' estimates, so one may have been missed. Unmeasured cells that seem to be only the host with a little of the guest weren't counted."], "on HSE06": ["Our DFT code then relaxed the perfect cell and six of the defect's structures in HSE06, on the same lattice. The perfect cell's atoms moved by up to 0.01 Å, which gained 0.07 eV, and the defect's structures were given the same moves beforehand. The valence-band top and the gap of 5.78 eV are HSE06's by our DFT code for the crystal's own cell, whose atoms were relaxed likewise, but on a k-mesh and with its symmetry kept. That widened the gap by 0.01 eV.", "The study in r²SCAN has these doubts. At a charge of −3, but for the move of the conduction-band bottom to HSE06's, electrons are bound hardly more deeply than in the perfect crystal, if at all, and may lie on the host. So that charge isn't counted. By this method a hole also traps itself in the perfect crystal, by 0.30 eV, so no more than the rest of its depth binds it to the defect. Whether a charge more negative than −1 is stable isn't known, since that turns on an energy that this method can't give. The hybrid started only from its structures, so a level beside a charge of −3 isn't settled here either.", "At each structure's end our DFT code searched for a lower electronic state, with the net spin free. The atoms were held in that search, so it can miss a state that is lower only once they have moved. For the states that count it found none more than 0.03 eV lower.", "With r²SCAN, VASP also relaxed the states that are stable or nearly so in a larger supercell, of 168 atoms whose images lie 13.9 Å apart, and corrected them likewise. That changed their energies by +0.05 eV at +1, +0.01 eV at 0, +0.05 eV at −1, +0.08 eV at −2 and +0.37 eV at −3. HSE06 wasn't run in that cell, and its energies at those charges are given the same changes. A still larger cell might move a level by up to as much again, either way. Any other charge takes the change of the nearest one that was repeated without a trapped carrier. Where its own hole is spread and not trapped, that state takes the change of the one without it.", "As the Fermi level rises through the gap, the defect's charge seems to go from +1 to 0, then −1, then −3. (+1/0) lies 2.11 eV above the valence-band top and 3.67 eV below the conduction-band bottom. (0/−1) lies 2.13 eV above the valence-band top and 3.66 eV below the conduction-band bottom. (−1/−3) isn't settled, and came out 5.27 eV above the valence-band top and 0.51 eV below the conduction-band bottom. It takes more than one electron at once, but there the charge −2 lies 0.09 eV higher, so near that a negative U isn't shown.", "Counting from the valence-band top, the study from r²SCAN's energies, in HSE06's gap of 5.77 eV on r²SCAN's structure, has (+1/0) unsettled at 1.66 eV; (0/−1) at 2.39 eV; (−1/−3) at 5.31 eV. That study's energy at a charge of 0 isn't plain r²SCAN's, whose self-interaction tends to spread a carrier. The trapped hole's energy is taken from its orbital, as calculated in the same structure without that carrier. Not all of that study's levels are settled.", "At a charge of +1, it has 4 N at 1.93 Å, where Si had 4 N at 1.69 to 1.73 Å. At a charge of 0, with one unpaired electron and 73% of the atoms' spin on one Sb and two N, it has 4 N at 2.01 to 2.15 Å, where Si had 4 N at 1.69 to 1.73 Å, and lies 0.5 Å off the site, and one N atom has moved 1.2 Å away from the defect's site. At a charge of −1, it has 4 N at 2.07 to 2.46 Å, where Si had 4 N at 1.69 to 1.73 Å, and lies 0.7 Å off the site, and one N atom has moved 1.7 Å away from the defect's site. At a charge of −3, it has 3 N at 2.01 to 2.14 Å, where Si had 4 N at 1.69 to 1.73 Å (of which 1 N is now 2.49 Å away), and lies 0.9 Å off the site, and one N atom has moved 1.7 Å off its site.", "The defect's own relaxation in HSE06 gained 0.03 eV at +1, 0.02 eV at 0, 0.03 eV at −1, 0.02 eV at −2 and 0.03 eV at −3. With self-interaction taken out, the study in r²SCAN traps a hole 2.39 eV from the valence-band top, at a charge of 0. Methods can differ by half an eV or more on such a carrier, even on one structure.", "At a charge of 0 the defect can capture an electron from the conduction-band bottom, which frees 3.66 eV. The atoms then move, by 3.0 amu^½ Å in mass-weighted distance, and give 1.17 eV to phonons, so the emission peaks at 2.48 eV. Of that relaxation, 0.26 eV is the correction for the cell's size, mostly for the ions' polarisation beyond it. The motion and its forces are only those within the cell. By the forces that set off that motion, the phonons' mean energy is 93 meV, and so the Huang–Rhys factor is 13. That makes the band 0.78 eV wide at half its height in the cold, and 0.80 eV at 300 K. The two states' parabolas cross 1.3 eV up, which is the classical barrier to capture without light. Any error in HSE06's gap passes into these energies. Stiff modes rule the phonons' mean energy, so the Huang–Rhys factor is a lower bound. This hybrid's light, as it's calculated here, wasn't checked against measurement.", "The search stops at a charge of −3, though the defect may have room for more electrons. So a level may be missing where the Fermi level is high.", "The charge 0 is stable by only 0.01 eV, which is within this method's error, so it may not be stable at all. HSE06 often makes so wide a gap too narrow, by a few tenths of an eV or, in the widest, by over 2 eV, so levels may lie further from one edge or both than is given, and one just inside the true gap may be missed."], "on DD-RSH-CAM": ["Our DFT code then relaxed the perfect cell and six of the defect's structures in DD-RSH-CAM, on the same lattice. The perfect cell's atoms moved by up to 0.05 Å, which gained 0.36 eV, and the defect's structures were given the same moves beforehand. The valence-band top and the gap of 7.46 eV are DD-RSH-CAM's by our DFT code for the crystal's own cell, whose atoms were relaxed likewise, but on a k-mesh and with its symmetry kept. That widened the gap by 0.04 eV. DD-RSH-CAM's share of exact exchange falls from 100% at short range to 30% at long range, which is the inverse of the crystal's electronic permittivity, and is half way between at 0.4 Å.", "The study in r²SCAN has these doubts. At a charge of −3, but for the move of the conduction-band bottom to HSE06's, electrons are bound hardly more deeply than in the perfect crystal, if at all, and may lie on the host. So that charge isn't counted. By this method a hole also traps itself in the perfect crystal, by 0.30 eV, so no more than the rest of its depth binds it to the defect. Whether a charge more negative than −1 is stable isn't known, since that turns on an energy that this method can't give. The hybrid started only from its structures, so a level beside a charge of −3 isn't settled here either.", "At each structure's end our DFT code searched for a lower electronic state, with the net spin free. The atoms were held in that search, so it can miss a state that is lower only once they have moved. For the states that count it found none more than 0.03 eV lower.", "With r²SCAN, VASP also relaxed the states that are stable or nearly so in a larger supercell, of 168 atoms whose images lie 13.9 Å apart, and corrected them likewise. That changed their energies by +0.05 eV at +1, +0.01 eV at 0, +0.05 eV at −1, +0.08 eV at −2 and +0.37 eV at −3. DD-RSH-CAM wasn't run in that cell, and its energies at those charges are given the same changes. A still larger cell might move a level by up to as much again, either way. Any other charge takes the change of the nearest one that was repeated without a trapped carrier. Where its own hole is spread and not trapped, that state takes the change of the one without it.", "As the Fermi level rises through the gap, the defect's charge seems to go from +1 to −1, then −2, then −3. (+1/−1) lies 3.21 eV above the valence-band top and 4.25 eV below the conduction-band bottom. It takes more than one electron at once, but there the charge 0 lies 0.01 eV higher, so near that a negative U isn't shown. (−1/−2) lies 6.34 eV above the valence-band top and 1.12 eV below the conduction-band bottom. (−2/−3) isn't settled, and came out 6.37 eV above the valence-band top and 1.09 eV below the conduction-band bottom.", "Counting from the valence-band top, the study from r²SCAN's energies, in HSE06's gap of 5.8 eV, has (+1/0) unsettled at 1.66 eV; (0/−1) at 2.39 eV; (−1/−3) at 5.31 eV. That puts (0/−1) 3.38 eV and (−1/−3) 0.46 eV below HSE06's conduction-band bottom. That study's energy at a charge of 0 isn't plain r²SCAN's, whose self-interaction tends to spread a carrier. The trapped hole's energy is taken from its orbital, as calculated in the same structure without that carrier. Not all of that study's levels are settled.", "At a charge of +1, it has 4 N at 1.90 to 1.93 Å, where Si had 4 N at 1.69 to 1.73 Å. At a charge of −1, it has 4 N at 2.07 to 2.52 Å, where Si had 4 N at 1.69 to 1.73 Å, and lies 0.6 Å off the site, and one N atom has moved 1.7 Å away from the defect's site. At a charge of −2, with one unpaired electron and 64% of the atoms' spin on one Sb, it has 3 N at 2.11 to 2.57 Å, where Si had 4 N at 1.69 to 1.73 Å (of which 1 N is now 2.71 Å away), and lies 0.9 Å off the site, and one N atom has moved 2.0 Å away from the defect's site. At a charge of −3, it has 3 N at 1.99 to 2.12 Å, where Si had 4 N at 1.69 to 1.73 Å (of which 1 N is now 2.51 Å away), and lies 0.9 Å off the site, and one N atom has moved 1.6 Å off its site.", "The defect's own relaxation in DD-RSH-CAM gained 0.11 eV at +1, 0.10 eV at 0, 0.13 eV at −1, 0.11 eV at −2 and 0.17 eV at −3. With self-interaction taken out, the study in r²SCAN traps a hole 2.39 eV from the valence-band top, at a charge of 0. Methods can differ by half an eV or more on such a carrier, even on one structure.", "The following capture's numbers are only for information, and aren't settled, since one of its two states isn't counted as stable. At a charge of +1 the defect can capture an electron from the conduction-band bottom, which frees 4.24 eV. Of that relaxation, 0.24 eV is the correction for the cell's size, mostly for the ions' polarisation beyond it. The motion and its forces are only those within the cell. By the forces that set off that motion, the phonons' mean energy is 82 meV, and so the Huang–Rhys factor is 26. That makes the band 0.99 eV wide at half its height in the cold, and 1.03 eV at 300 K. The two states' parabolas cross 0.50 eV up, which is the classical barrier to capture without light. Any error in DD-RSH-CAM's gap passes into these energies. This capture is at the level (+1/0), 3.22 eV above the valence-band top and 4.24 eV below the conduction-band bottom. That isn't among the levels above, since the state at a charge of 0 misses being stable by 0.01 eV where it comes nearest. In that state, with one unpaired electron and 76% of the atoms' spin on one Sb and two N, it has 4 N at 2.00 to 2.12 Å, where Si had 4 N at 1.69 to 1.73 Å, and lies 0.4 Å off the site, and one N atom has moved 1.2 Å away from the defect's site.", "The search stops at a charge of −3, though the defect may have room for more electrons. So a level may be missing where the Fermi level is high.", "In the study in r²SCAN, the last electron at a charge of −2 is bound hardly more deeply, if at all, than one that traps itself in the perfect crystal, which gains 1.38 eV with its self-interaction avoided. So it may belong or pass to the host, and that charge may not be stable."]}, "run_times": ["HSE06 single point, with a search for lower states, in our DFT code, 2 runs (84 atoms): 109 to 262 s each on 8 vCPUs (AMD EPYC, Intel Xeon).", "HSE06 relaxation, with a search for lower states, in our DFT code, 7 runs (84 atoms): 236 to 1,791 s each on 8 vCPUs (AMD EPYC, Intel Xeon).", "HSE06 band edges of the host in our DFT code (14 atoms): 15 s on 16 vCPUs (AMD EPYC).", "HSE06 relaxation of the host's own cell in our DFT code (14 atoms): 46 s on 8 vCPUs (Intel Xeon).", "HSE06 band edges of the host in our DFT code (14 atoms): 40 s on 8 vCPUs (AMD EPYC).", "DD-RSH-CAM single point, with a search for lower states, in our DFT code, 2 runs (84 atoms): 283 to 531 s each on 8 vCPUs (AMD EPYC, Intel Xeon).", "DD-RSH-CAM relaxation, with a search for lower states, in our DFT code, 7 runs (84 atoms): 471 to 3,839 s each on 8 vCPUs (AMD EPYC, Intel Xeon).", "DD-RSH-CAM band edges of the host in our DFT code (14 atoms): 22 s on 16 vCPUs (AMD EPYC).", "DD-RSH-CAM relaxation of the host's own cell in our DFT code (14 atoms): 86 s on 8 vCPUs (AMD EPYC).", "DD-RSH-CAM band edges of the host in our DFT code (14 atoms): 120 s on 8 vCPUs (Intel Xeon).", "HSE06 single point of a reference in our DFT code, 2 runs (2 atoms): 13 to 39 s each on 8 vCPUs (AMD EPYC).", "r²SCAN single point, with a search for lower states, in our DFT code, 5 runs (84 atoms): 35 to 74 s each on 8 vCPUs (AMD EPYC, Intel Xeon).", "r²SCAN single point of a reference in our DFT code, 2 runs (2 atoms): 3 to 6 s each on 8 vCPUs (AMD EPYC).", "G₀W₀ of the host in our DFT code (14 atoms): 20 s on 16 vCPUs (Intel Xeon).", "G₀W₀ of a doped supercell in our DFT code, 2 runs (84 atoms): 126 to 128 s each on 16 vCPUs (Intel Xeon)."]}